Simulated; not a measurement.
{"formula": "La6AgAu", "space_group": "I4/mmm", "property": "orbital make-up of the electronic states", "method": {"name": "r²SCAN, with Löwdin's projections of the states", "program": "our DFT code", "known_error": "In our tests on 61 crystals, our DFT code and VASP agreed within 0.05 eV on a centre and 1 point on a share nine times in ten, but another choice of orbitals often changes a share by 10 to 60% of itself, and typically moves a centre by 0.1 eV, or by 0.3 for an early metal's d and 0.7 for a metal's p."}, "notes": ["Our DFT code projects the states on free atoms' orbitals, made orthogonal by Löwdin's method, and our own script averages over energy, so counts and shares are approximate.", "A shell's centre is the mean energy of the middle 80% of its filled states, over all its element's atoms, and its marks are the means around their 10% and 90% points. Its count includes its share of the bonds, so a formally empty shell has one too.", "Energies are from the Fermi level, and states are counted down to −12 eV, or −17 for La 5d. A shell may have gaps between its marks, so its centre is a mean and needn't be a level. Weight in a distant band can pull a mark far out, and the centre too.", "Densities of states are of both spins, and are converged to about 5%, except beside narrow peaks and in dips. Those at the Fermi level are averaged over about 0.1 eV, so beside a steep edge they take in its tail.", "The rest of the states lies in shells that aren't named, such as most elements' outer s, or in no orbital, as between the atoms. Most metals' empty p shells aren't projected on, so their neighbours' counts and shares take in part of that weight.", "The d shell of La is wide enough to take in part of the neighbours' states, so its weight in the filled states and at the Fermi level can be too high.", "The f shell of La is empty in the free atom, so its count is mixed in from other states, and its weight in the filled states and at the Fermi level depends much on the projection.", "These states are calculated without spin–orbit coupling, which would split Au 5d.", "The remaining notes are on the crystal's structure and ground state.", "r²SCAN can give a metal moments that are too large, or that the real one lacks, and can choose the wrong order."], "values": {"filled_shells": {"La 5d": {"electrons_per_atom": 2.3, "centre_eV": -1.08, "lower_mark_eV": -3.5, "upper_mark_eV": -0.2}, "La 4f": {"electrons_per_atom": 0.1, "centre_eV": -0.89, "lower_mark_eV": -3.9, "upper_mark_eV": -0.1}, "Ag 4d": {"electrons_per_atom": 9.7, "centre_eV": -5.1, "lower_mark_eV": -5.3, "upper_mark_eV": -4.7}, "Au 5d": {"electrons_per_atom": 9.5, "centre_eV": -4.69, "lower_mark_eV": -4.9, "upper_mark_eV": -4.4}}, "states_at_the_fermi_level_per_eV_per_atom": 0.92, "mean_states_per_eV_per_atom_in_ranges_from_the_fermi_level": {"−1.5 to 0 eV": 1.14, "−0.3 to 0 eV": 1.01, "0 to 0.3 eV": 0.79, "0 to 1.5 eV": 1.4}, "shares_at_the_fermi_level_percent": {"La 5d": 73, "La 4f": 8, "Au 5d": 1, "Ag 4d": 1, "the rest": 17}, "states_at_the_fermi_level_per_eV_per_atom_of_its_element": {"La 5d": 0.9, "La 4f": 0.1, "Ag 4d": 0.05, "Au 5d": 0.085}}, "structure": {"cell": {"a": 5.4, "c": 18.031}, "sites": [["La", "4e", 0, 0, 0.2492], ["La", "8g", 0, 0.5, 0.1029], ["Ag", "2a", 0, 0, 0], ["Au", "2b", 0, 0, 0.5]], "relaxed_in": "r²SCAN", "starting_structure": "a calculated one from the Alexandria database"}, "ground_state": {"method": "r²SCAN", "program": "our DFT code", "energy_above_hull_meV_per_atom": 7, "magnetic_order": "antiferromagnetic"}, "notes_on_the_results": {"notes": ["Within 1.5 eV of the Fermi level the density of states, per eV and atom and averaged over about 0.1 eV, is highest (2.70) at the upper end of that range. Within 1.5 eV of the Fermi level it is lowest (0.76) at +0.20 eV."]}, "run_times": {"this_property": ["Our DFT code, r²SCAN single point with density of states, 2 runs (16 atoms, 147 k-points, 576-point k-mesh for the density of states, spin-polarised): 2.4 min each on 16 vCPUs (AMD EPYC)."]}}